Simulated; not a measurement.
{"conductor": "Ir (fcc)", "grain_boundary": "asymmetric 35.4° boundary (1 -4 1)/(-11 -4 5) (Σ27)", "guest": "O", "series": ["One O atom in each repeat of the asymmetric 35.4° boundary (1 -4 1)/(-11 -4 5) (Σ27) of Ir (fcc)"], "method_of_the_energies": "Plane-wave PAW DFT in our DFT code, at 0 K, without vibrations or spin–orbit coupling. The periodic cell has 200 atoms, and two boundaries about 15 Å apart, which an inversion makes alike. r²SCAN relaxed its atoms (to 0.015 eV/Å, on a coarser mesh, and without the program's test for saddles) and its third vector. The energies are single points on a mesh of 22 k-points in the whole zone, in a single layer along the normal, with a Gaussian smearing of 0.15 eV extrapolated to none, and with the search for lower electronic states on. Those in PBEsol and RPBE are on r²SCAN's structures, scaled evenly to each method's own bulk volume. The plane waves fade out smoothly around 570 eV in r²SCAN, 510 eV in PBEsol and 510 eV in RPBE. The segregation energy is the cost of moving the guest to the boundary from the perfect crystal, so a negative one favours the boundary. In the perfect crystal the guest has the lowest of 4 forms that r²SCAN relaxed, in holes that a learned potential proposed or in an atom's place. That cell is fixed, and has 144 sites and 70 k-points. Any of the host's atoms that are gained or lost count at the bulk's energy. The clean boundary has the same cutoffs and k-points.", "method_of_the_resistance": "Landauer transmission at zero bias between two semi-infinite perfect crystals, from plane-wave PAW DFT in our DFT code, in r²SCAN, PBEsol, LAK (the meta-GGA of Lebeda, Aschebrock and Kümmel) and PBEsol+SOC (with spin–orbit coupling), all on one structure. The junction's potential comes from a slab of 298 atoms, with about 15 Å or more of each crystal, k-points that span 38 Å or more, a Gaussian smearing of 0.1 eV and no search for lower electronic states. Each crystal's potential comes from a bulk run of its own. The plane waves fade out smoothly around 570 eV in r²SCAN, 510 eV in PBEsol, 570 eV in LAK and 510 eV in PBEsol+SOC. The conductance per area, G, is averaged over the electrons' energies at 300 K, with the atoms at rest, and is summed over 50 inequivalent k-points in r²SCAN, on a fixed mesh of 12×8. With G₁ and G₂ the perfect crystals' ballistic conductances, the specific resistance is 1/G − (1/G₁ + 1/G₂)/2, a formula that takes the arriving electrons' directions to be randomised. 1 fΩ m² is 10⁻¹⁵ Ω m². The junction is one boundary of the periodic cell, cut midway to the next on each side, and not relaxed again. The program's second, refined self-consistent run was left out.", "structure_found_by": "The clean boundary is the lowest that r²SCAN relaxed after a search on learned potentials. The learned potential PET-MAD relaxed one O atom in each of 173 of the boundary's holes, which gave 123 unlike sites that lie within 4 Å of its plane and beside a disturbed atom. This series takes that potential's three lowest, and others spread evenly over its ranks. This one was number 88 from the lowest, and r²SCAN relaxed it, with no annealing. The guests repeat with the cell.", "tests": "For three lone O and C atoms at such boundaries in Ru and Cu, finer meshes at the boundary changed the segregation energy by at most 0.025 eV (2.5%). A finer sum over k-points, with 15 Å of each crystal in place of 11, changed the added resistance by at most 3% of itself. Thicker grains weren't tested with a guest. Without one, grains about 1.7 times as thick changed the resistance by 7% in MoSi2, by 4% in Cu and by under 2% in seven other conductors. On 15 ordered grain boundaries in 11 conductors, 25 Å of each crystal in the slab changed the resistance by at most 0.5%. As a second code, SIESTA with TBtrans repeated 21 of our smaller general boundaries and faults in PBEsol, on the same structures and by the same formula. Of those, 9 had guests, and all were drawn at random. Our DFT code's whole resistance differed from SIESTA's by a median 0.9%, and by at most 19%.", "lab_check": "We found no usable measurement of what a known amount of an impurity adds to a boundary's resistance. On elemental metals' clean boundaries this method missed its lab check, as in earlier studies, since real polycrystals resisted up to several times as much. These energies haven't been compared with measurements.", "geometry": {"chosen": "At random, from the boundaries with unlike planes on the two sides that fit a small periodic cell, are turned by over 15° and lie over 10° from a symmetric one, leaving out those near Σ3 to Σ11. It stands for a general boundary, but isn't a draw from a real film's.", "lower grain": {"plane": "(1 -4 1)", "along_x": "[1 0 -1]"}, "upper grain": {"plane": "(-11 -4 5)", "along_x": "[1 -4 -1]"}, "disorientation_deg": 35.4, "that_smallest_equivalent_rotation's_axis_from_the_boundary's_normal_deg": 18, "sigma": 27, "largest_strain_of_either_grain_in_the_plane_percent": 0.0, "r²SCAN_lattice_constants_A": [3.845, 3.845, 3.845]}, "guests_per_nm2": 1.06, "segregation_energy_eV": {"r²SCAN": -0.22, "PBEsol": -0.26, "RPBE": -0.06}, "resistance": {"r²SCAN": {"specific_resistance_fOhm_m2": 0.664, "conductance_per_fOhm_m2": 0.8658, "perfect_crystal's_ballistic_conductance_per_fOhm_m2": {"lower grain": 2.06, "upper grain": 2.02}, "percent_of_channels_reflected": {"lower grain": 57.9, "upper grain": 57.0}, "percent_that_must_reflect_for_want_of_a_channel_at_the_same_wavevector_of_this_cell": {"lower grain": 5.0, "upper grain": 3.0}, "change_in_the_resistance_on_every_other_k_point_percent": 1.7}, "PBEsol": {"specific_resistance_fOhm_m2": 0.652, "conductance_per_fOhm_m2": 0.8773, "perfect_crystal's_ballistic_conductance_per_fOhm_m2": {"lower grain": 2.07, "upper grain": 2.03}, "percent_of_channels_reflected": {"lower grain": 57.6, "upper grain": 56.9}, "percent_that_must_reflect_for_want_of_a_channel_at_the_same_wavevector_of_this_cell": {"lower grain": 5.0, "upper grain": 3.0}, "change_in_the_resistance_on_every_other_k_point_percent": 1.2}, "LAK": {"specific_resistance_fOhm_m2": 0.692, "conductance_per_fOhm_m2": 0.8396, "perfect_crystal's_ballistic_conductance_per_fOhm_m2": {"lower grain": 2.02, "upper grain": 1.98}, "percent_of_channels_reflected": {"lower grain": 58.5, "upper grain": 57.7}, "percent_that_must_reflect_for_want_of_a_channel_at_the_same_wavevector_of_this_cell": {"lower grain": 5.0, "upper grain": 3.0}, "change_in_the_resistance_on_every_other_k_point_percent": 2.1}, "PBEsol+SOC": {"specific_resistance_fOhm_m2": 0.7, "conductance_per_fOhm_m2": 0.8214, "perfect_crystal's_ballistic_conductance_per_fOhm_m2": {"lower grain": 1.94, "upper grain": 1.93}, "percent_of_channels_reflected": {"lower grain": 57.6, "upper grain": 57.3}, "percent_that_must_reflect_for_want_of_a_channel_at_the_same_wavevector_of_this_cell": {"lower grain": 4.0, "upper grain": 3.0}, "change_in_the_resistance_on_every_other_k_point_percent": -0.1}}, "its_range_across_methods_as_percent_of_their_mean": 7.0, "resistivity_that_one_such_boundary_across_a_line_every_10_nm_would_add_uOhm_cm": {"r²SCAN": 6.64, "PBEsol": 6.52, "LAK": 6.92, "PBEsol+SOC": 7.0}, "the_clean_boundary": {"r²SCAN_energy_J_m2": 1.98, "specific_resistance_fOhm_m2": {"r²SCAN": 0.622, "PBEsol": 0.611, "LAK": 0.649, "PBEsol+SOC": 0.649}}, "added_resistance": {"fOhm_m2": {"r²SCAN": 0.042, "PBEsol": 0.042, "LAK": 0.043, "PBEsol+SOC": 0.051}, "as_percent_of_the_clean": {"r²SCAN": 6.7, "PBEsol": 6.8, "LAK": 6.6, "PBEsol+SOC": 7.9}, "agreement": "Every method has the resistance rise.", "fOhm_m2_on_every_other_k_point": {"r²SCAN": 0.044, "PBEsol": 0.043, "LAK": 0.045, "PBEsol+SOC": 0.05}}, "the_boundary": {"about": "In r²SCAN, against the perfect crystal with as many atoms. An atom is disturbed if its dozen or so nearest neighbours lie, as a root mean square, over 0.27 Å from their places on either side. Those counts, the distances and the holes are of the host's atoms alone. A guest's neighbours reach to 1.25 times its shortest bond to another element, allowing for the atoms' sizes.", "guests": [{"height_over_the_boundary's_plane_A": 3.4, "neighbours_A": [["Ir", 1.96], ["Ir", 1.97], ["Ir", 1.97], ["Ir", 1.98]], "Voronoi_volume_A3": 11.0, "Bader_charge_e": -0.95}], "the_guest_in_the_bulk": {"sort": "in an atom's place", "neighbours_A": [["Ir", 1.98], ["Ir", 1.98], ["Ir", 1.98]], "Voronoi_volume_A3": 13.6, "Bader_charge_e": -0.85}, "farthest_that_a_host_atom_moved_A": 0.37, "with_the_guests": {"repeat's_area_A2": 94.1, "excess_volume_A3_per_A2": 0.46, "disturbed_atoms_per_nm2": 41.5, "thickness_of_their_layer_A": 8.6, "change_in_pairs_within_3.28_A_per_nm2": {"Ir–Ir": -25.5}, "shortest_distances_A": {"Ir–Ir": {"here": 2.44, "in_the_bulk": 2.72}}, "roomiest_hole's_distance_to_its_atoms_A": {"here": 2.19, "in_the_bulk": 1.92}}, "clean": {"repeat's_area_A2": 94.1, "excess_volume_A3_per_A2": 0.39, "disturbed_atoms_per_nm2": 39.3, "thickness_of_their_layer_A": 6.6, "change_in_pairs_within_3.28_A_per_nm2": {"Ir–Ir": -24.4}, "shortest_distances_A": {"Ir–Ir": {"here": 2.48, "in_the_bulk": 2.72}}, "roomiest_hole's_distance_to_its_atoms_A": {"here": 2.18, "in_the_bulk": 1.92}}}, "structure": {"repeat_in_the_plane_A": [[8.1564, 0.0, 0.0], [2.7188, 11.5349, 0.0]], "lower_crystal": {"fills_the_heights_below_A": 0.0, "vectors_A": [[-2.7188, 0.0, 0.0], [0.0, -11.5349, 0.0], [1.3594, -4.4858, 0.4531]], "atoms_A": [["Ir", 0.68, 2.243, -0.227]]}, "atoms_between_A": [["Ir", 10.218, 9.293, 0.243], ["Ir", 7.481, 9.308, 0.261], ["Ir", 4.756, 9.307, 0.273], ["Ir", 6.122, 4.786, 0.616], ["Ir", 8.823, 4.811, 0.663], ["Ir", 3.405, 4.803, 0.671], ["Ir", 2.019, 0.312, 1.111], ["Ir", 4.754, 0.33, 1.13], ["Ir", 7.479, 0.323, 1.156], ["Ir", 8.832, 7.39, 1.591], ["Ir", 6.118, 7.37, 1.626], ["Ir", 3.408, 7.393, 1.635], ["Ir", 4.774, 2.866, 1.986], ["Ir", 7.453, 2.868, 1.999], ["Ir", 2.027, 2.862, 2.007], ["Ir", 8.872, 9.914, 2.495], ["Ir", 6.101, 9.928, 2.519], ["Ir", 3.423, 9.957, 2.553], ["Ir", 2.005, 5.428, 2.895], ["Ir", 4.8, 5.428, 2.898], ["Ir", 7.475, 5.454, 2.914], ["Ir", 3.342, 0.953, 3.389], ["Ir", 6.118, 0.966, 3.405], ["Ir", 0.689, 0.957, 3.47], ["Ir", 2.029, 8.004, 3.883], ["Ir", 7.486, 8.031, 3.915], ["Ir", 4.776, 8.036, 3.953], ["Ir", 3.419, 3.516, 4.173], ["Ir", 8.763, 3.506, 4.223], ["Ir", 6.103, 3.519, 4.312], ["Ir", 7.487, 10.602, 4.627], ["Ir", 10.214, 10.596, 4.767], ["Ir", 4.722, 10.647, 4.968], ["Ir", 3.415, 6.075, 4.997], ["Ir", 8.828, 6.096, 5.174], ["Ir", 6.154, 6.109, 5.245], ["Ir", 4.698, 1.668, 5.544], ["Ir", 7.466, 1.64, 5.672], ["Ir", 6.078, 8.615, 6.231], ["Ir", 2.0, 3.951, 6.242], ["Ir", 3.211, 8.495, 6.258], ["Ir", 7.479, 4.207, 6.506], ["Ir", 4.807, 4.175, 6.622], ["Ir", 8.765, 9.714, 6.695], ["Ir", 1.766, 1.336, 6.823], ["Ir", 6.643, 11.177, 6.932], ["Ir", 2.996, 6.062, 7.402], ["Ir", 8.943, 7.354, 7.443], ["Ir", 4.439, 10.278, 7.751], ["Ir", 7.632, 0.213, 7.852], ["Ir", 5.374, 1.703, 8.049], ["Ir", 6.759, 6.25, 8.325], ["Ir", 3.094, 3.121, 8.36], ["Ir", 9.101, 4.834, 8.451], ["Ir", 4.592, 7.808, 8.547], ["Ir", 2.215, 9.229, 8.78], ["Ir", 8.118, 10.691, 9.002], ["Ir", 6.986, 3.59, 9.029], ["Ir", 3.082, 0.617, 9.153], ["Ir", 0.864, 2.077, 9.253], ["Ir", 4.387, 5.328, 9.295], ["Ir", 2.184, 6.726, 9.772], ["Ir", 8.046, 8.132, 9.859], ["Ir", 5.84, 9.635, 10.045], ["Ir", 3.554, 11.105, 10.163], ["O", 5.462, 3.957, 10.213], ["Ir", 6.745, 1.098, 10.287], ["Ir", 4.375, 2.364, 10.542], ["Ir", 2.23, 4.067, 10.665], ["Ir", 8.108, 5.589, 10.799], ["Ir", 5.841, 7.046, 10.862], ["Ir", 3.585, 8.563, 11.083], ["Ir", 9.459, 10.042, 11.24], ["Ir", 7.205, 11.49, 11.427], ["Ir", 2.175, 1.484, 11.589], ["Ir", 8.103, 2.994, 11.659], ["Ir", 3.581, 6.003, 11.97], ["Ir", 5.93, 4.58, 12.033], ["Ir", 9.443, 7.52, 12.171], ["Ir", 7.187, 8.967, 12.304], ["Ir", 4.93, 10.479, 12.46], ["Ir", 8.087, 0.43, 12.606], ["Ir", 5.869, 1.93, 12.758], ["Ir", 3.587, 3.431, 12.908], ["Ir", 1.316, 4.926, 13.039], ["Ir", 7.225, 6.446, 13.252], ["Ir", 4.941, 7.913, 13.334], ["Ir", 2.672, 9.407, 13.507], ["Ir", 8.556, 10.891, 13.675], ["Ir", 3.574, 0.872, 13.829], ["Ir", 1.294, 2.363, 13.977], ["Ir", 7.229, 3.85, 14.154], ["Ir", 4.924, 5.365, 14.29], ["Ir", 2.666, 6.852, 14.398], ["Ir", 8.569, 8.35, 14.602], ["Ir", 6.291, 9.842, 14.733], ["Ir", 4.025, 11.321, 14.865], ["Ir", 7.207, 1.296, 15.045], ["Ir", 4.944, 2.779, 15.176], ["Ir", 2.669, 4.287, 15.32]], "upper_crystal": {"fills_the_heights_above_A": 15.409, "vectors_A": [[8.1564, 0.0, 0.0], [2.7188, 11.5349, 0.0], [-2.2657, 1.4953, 0.151]], "atoms_A": [["Ir", 2.672, 4.287, 15.334]]}}, "run_times": ["relaxations of the guest in the boundary's holes, on the learned potential PET-MAD (200 atoms): 585 s on 32 vCPUs (Intel Xeon).", "r²SCAN relaxation of the boundary with its guest, in our DFT code (200 atoms): 17 s on one H100.", "r²SCAN relaxation of the clean boundary, in our DFT code (198 atoms): 70 s on 32 vCPUs (AMD EPYC).", "relaxations of the guest in the perfect crystal's holes, on the learned potential PET-MAD (145 atoms): 149 s on 32 vCPUs (AMD EPYC).", "r²SCAN relaxation of the guest in the perfect crystal, in our DFT code, 4 runs (144 to 145 atoms): 18 to 30 s each on one H200.", "r²SCAN single point of the perfect supercell, in our DFT code, 2 runs (144 atoms): 12 to 70 s each on one H200.", "r²SCAN single point of the guest in the perfect crystal, in our DFT code (144 atoms): 111 s on one H200.", "PBEsol relaxation of the bulk, in our DFT code (1 atoms): 6 s on 16 vCPUs (AMD EPYC).", "PBEsol single point of the guest in the perfect crystal, in our DFT code (144 atoms): 69 s on one H200.", "PBEsol single point of the perfect supercell, in our DFT code (144 atoms): 47 s on one H200.", "RPBE relaxation of the bulk, in our DFT code (1 atoms): 9 s on 16 vCPUs (AMD EPYC).", "RPBE single point of the guest in the perfect crystal, in our DFT code (144 atoms): 69 s on one H200.", "RPBE single point of the perfect supercell, in our DFT code (144 atoms): 40 s on one H200.", "r²SCAN single point of the bicrystal with its guests, in our DFT code (200 atoms): 80 s on one H100.", "r²SCAN single points of the grains' perfect crystals, in our DFT code (1 atoms): 15 s on one H200.", "PBEsol single point of the bicrystal with its guests, in our DFT code (200 atoms): 1,272 s on 32 vCPUs (AMD EPYC 9755).", "PBEsol single points of the grains' perfect crystals, in our DFT code (1 atoms): 12 s on one H100.", "RPBE single point of the bicrystal with its guests, in our DFT code (200 atoms): 1,057 s on 32 vCPUs (Intel Xeon).", "RPBE single points of the grains' perfect crystals, in our DFT code (1 atoms): 11 s on one H100.", "r²SCAN single point of the bicrystal, in our DFT code (198 atoms): 78 s on one H200.", "PBEsol single point of the bicrystal, in our DFT code (198 atoms): 35 s on one H100.", "RPBE single point of the bicrystal, in our DFT code (198 atoms): 37 s on one H100.", "r²SCAN transmission in our DFT code, 2 runs (297 to 298 atoms): 262 to 299 s each on one H100.", "PBEsol transmission in our DFT code, 2 runs (297 to 298 atoms): 228 to 238 s each on one H100.", "LAK transmission in our DFT code, 2 runs (297 to 298 atoms): 265 to 299 s each on one H100.", "transmission in our DFT code, with no result as it ran out of memory, 2 runs: 131 to 172 s each on one H100.", "PBEsol+SOC transmission in our DFT code, in which at least one calculation stopped for want of memory, 2 runs: 4 to 10 s each on 32 vCPUs (AMD EPYC, Intel Xeon).", "PBEsol+SOC transmission in our DFT code, 2 runs (297 to 298 atoms): 2,472 to 2,487 s each on one H100.", "r²SCAN relaxation of the boundary with its guests taken out again, in our DFT code (198 atoms): 395 s on 32 vCPUs (AMD EPYC 9755)."]}